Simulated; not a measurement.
{"formula": "Zn2TeSe", "space_group": "I-42d", "property": "second-order optical susceptibility", "method": {"name": "r²SCAN perturbation theory to third order, for the electrons at low frequency with the ions held, on the structure from r²SCAN+rVV10", "program": "The DFT code, with our own scripts for the figures over directions", "known_error": "In our tests on 17 crystals with gaps over 1.5 eV in r²SCAN, a main entry was typically 15% from the one measured with infrared light and at worst 3 times it, in NaNO₂, and small entries were far rougher."}, "notes": ["The response has local fields but no excitons, and keeps r²SCAN's own gap, which is about 1.8 eV on its k-mesh, though a mesh can miss the band edges.", "d is half of χ⁽²⁾, in Voigt's notation with x, y and z along a, b and c. Symmetry, and Kleinman's at low frequency, gives the entries that aren't listed, and all change sign in the inverted crystal.", "A powder's d is Kurtz and Perry's root mean square over orientations, which ignores phase matching. The largest d is a size, without its sign.", "A direction in square brackets is a lattice vector's.", "The values leave out spin–orbit coupling.", "The remaining notes are on the crystal's structure and ground state.", "The gap in r²SCAN+rVV10 is typically 20 to 30% too narrow, by our tests.", "With spin–orbit coupling a gap in r²SCAN+rVV10 is usually too narrow, so it needn't be nearer the real one than the gap without."], "caution": "The crystal's structure or ground state is in some doubt; see the notes after the results.", "structure": {"cell": {"a": 5.861, "c": 11.712}, "sites": [["Zn", "8d", 0.274, 0.25, 0.125], ["Te", "4a", 0, 0, 0], ["Se", "4b", 0, 0, 0.5]], "relaxed_in": "r²SCAN+rVV10", "starting_structure": "a calculated one from the Alexandria database"}, "values": {"powder_d_pm_per_V": 29.9, "largest_d_with_pump_and_harmonic_polarised_alike_pm_per_V": 40.9, "light_polarised_for_that_d": "along [221]", "d_pm_per_V": {"d14": -35.4}, "refractive_indices_for_light_polarised": {"across c": 2.678, "along c": 2.686}, "miller_ratio_pm_per_V": 0.126}, "ground_state": {"method": "r²SCAN+rVV10", "program": "dft", "energy_above_hull_meV_per_atom": 14, "magnetic_order": "none"}, "notes_on_the_results": {"notes": ["Miller's ratio is the powder's d over the cube of the mean linear susceptibility. The run bounds its own numerical error at 0.05 pm/V in an entry of d.", "The remaining notes are on the crystal's structure and ground state.", "Learned potentials relaxed some other structures of this formula and put them higher, and DFT didn't calculate them, so one may still be lower."]}, "run_times": {"this_property": ["r²SCAN DFPT Raman tensors and χ⁽²⁾ with their ground state (8 atoms, 4×4×4 k-mesh, 9×9×9 k-mesh for the density and further k-points of its own for the field's response): 4.6 min on 16 vCPUs (AMD EPYC)."]}}